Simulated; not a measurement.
{"material": "amorphous La₀.₅Si₀.₅O₁.₀₇N₀.₄₆ on GaN", "family": "amorphous insulators on GaN and silicon carbide", "design": {"channel": "GaN", "host": "La", "guest": "Si", "share": 0.5, "nitrogen": 0.3}, "what": "one cell of amorphous La₀.₅Si₀.₅O₁.₀₇N₀.₄₆", "formula": "La21N19O45Si21", "method": "Quenched from the melt with the learned potential PET-MAD, which also gave the vibrations, and relaxed with its cell in r²SCAN (our DFT code). The gap with vibrations is from one snapshot, so its difference from the gap at rest is noisy. A gap is at Γ. It passes over one filled level for every 20 anions, and up to as many empty ones that are spread over fewer than ten atoms. The optical permittivity is from r²SCAN in VASP.", "check_against_measurements": {"summary": "Barriers for holes were compared with 18 photoemission values from three groups, mostly of simple oxides on GaN. A change of insulator within one group's values was 0.63 eV off, against 1.03 eV for predicting no change, but among the metal oxides alone it was hardly better than predicting no change. Barriers for electrons failed the same check (1.6 eV off, no better than no change), and oxynitrides, the interface's own dipole and the other properties are unchecked.", "properties": {"barrier for holes": {"bar": "missed, with an error in a change of 0.63 eV, where 0.5 was allowed and predicting no change gives 1.03", "least_change_taken_as_resolved": "0.65 eV"}}, "failed": {"barrier for electrons": "an error in a change of 1.63 eV, against a bar of 0.50 and 1.60 for predicting no change"}}, "known_limit": "Against 12 measured cases on GaN and SiC, ten of this method's conduction edges were within about 0.8 eV, as often high as low. MgO's was about 3 eV too low, and that of an oxide of Al and Ti 1.5 eV too high. So a change in the barrier for electrons between insulators was no better than predicting none.", "caveats": ["By our own rule, a cell is partly crystallised if its cations' strongest Bragg peak is over half a perfect crystal's. Glassy ones have 0.15 to 0.4 of it, and some lie between.", "The hybrid's gaps of these glasses can miss those of real films by about 2 eV either way. Silica's is 9.9 eV against a measured 8.9 (Afanas'ev and Stesmans, 2000), and MgO's barriers on GaN are 2.3 eV for holes and 0.1 for electrons, against a measured 1.2 and 2.8 (Supardan and colleagues, 2019)."], "quench_ps": 13.8, "partly_crystallised": false, "density_g_cm3": 4.575, "optical_permittivity_zz": 3.645, "gap_ev": {"r2scan": 3.42, "hse06": 4.384, "dielectric_dependent_pbe0": 5.324, "dielectric_dependent_pbe0_with_vibrations": 5.128}, "cations": {"La": {"anions_around": 6.857, "median_bond_angstrom": 2.528}, "Si": {"anions_around": 4.0, "median_bond_angstrom": 1.677}}, "largest_force_left_ev_angstrom": 0.043, "structure_from_learned_potential": {"lattice_angstrom": [[11.746, 0.0, 0.0], [0.0, 11.746, 0.0], [0.0, 0.0, 11.746]], "sites_fractional": [["O", 0.8735, 0.5513, 0.4341], ["La", 0.4096, 0.5896, 0.5298], ["Si", 0.6563, 0.2517, 0.6306], ["Si", 0.5442, 0.8243, 0.5596], ["La", 0.8452, 0.4045, 0.8496], ["La", 0.2533, 0.1037, 0.2445], ["O", 0.0798, 0.3667, 0.4635], ["O", 0.7805, 0.7867, 0.3161], ["O", 0.2398, 0.2964, 0.6186], ["N", 0.2867, 0.443, 0.4424], ["O", 0.4032, 0.1563, 0.162], ["O", 0.8602, 0.1578, 0.4292], ["Si", 0.5876, 0.5403, 0.9669], ["Si", 0.2019, 0.2067, 0.9758], ["N", 0.757, 0.1487, 0.6367], ["Si", 0.8453, 0.0812, 0.5458], ["La", 0.7597, 0.7441, 0.923], ["Si", 0.6444, 0.7786, 0.3394], ["La", 0.5303, 0.0322, 0.0411], ["La", 0.3516, 0.7054, 0.9841], ["O", 0.2455, 0.2103, 0.4155], ["O", 0.7859, 0.5257, 0.6706], ["O", 0.8409, 0.372, 0.3058], ["N", 0.67, 0.3688, 0.5351], ["N", 0.6652, 0.3429, 0.7478], ["La", 0.0334, 0.9092, 0.4731], ["Si", 0.0504, 0.608, 0.9226], ["N", 0.2999, 0.3003, 0.9301], ["O", 0.3155, 0.8695, 0.8798], ["Si", 0.5295, 0.6711, 0.7576], ["N", 0.616, 0.7328, 0.4719], ["O", 0.0102, 0.6261, 0.7838], ["Si", 0.9821, 0.7478, 0.7217], ["O", 0.6352, 0.2827, 0.1454], ["O", 0.9281, 0.5581, 0.2153], ["Si", 0.468, 0.8293, 0.2336], ["N", 0.5702, 0.9653, 0.5434], ["La", 0.7857, 0.6989, 0.5631], ["Si", 0.7975, 0.9876, 0.004], ["N", 0.2234, 0.9483, 0.5062], ["O", 0.7272, 0.5347, 0.9574], ["O", 0.9714, 0.7013, 0.9887], ["N", 0.4521, 0.0593, 0.8546], ["Si", 0.3363, 0.8945, 0.4395], ["La", 0.6357, 0.3191, 0.3398], ["O", 0.7543, 0.0944, 0.0959], ["O", 0.1879, 0.624, 0.909], ["O", 0.8242, 0.9507, 0.4992], ["N", 0.0225, 0.4696, 0.9562], ["La", 0.0039, 0.3735, 0.1226], ["Si", 0.5618, 0.567, 0.2309], ["O", 0.3926, 0.6611, 0.7403], ["O", 0.8366, 0.2962, 0.0298], ["N", 0.6841, 0.9369, 0.9331], ["O", 0.2392, 0.0677, 0.9658], ["O", 0.1529, 0.2192, 0.1075], ["Si", 0.6679, 0.4549, 0.6561], ["La", 0.4238, 0.3554, 0.0932], ["O", 0.2923, 0.6188, 0.3174], ["La", 0.099, 0.5775, 0.4609], ["Si", 0.5491, 0.0119, 0.41], ["O", 0.6161, 0.1236, 0.3697], ["O", 0.6968, 0.5361, 0.2758], ["O", 0.993, 0.7275, 0.5819], ["La", 0.332, 0.1154, 0.583], ["N", 0.4786, 0.4765, 0.3124], ["O", 0.9813, 0.3597, 0.7094], ["O", 0.5145, 0.434, 0.9159], ["O", 0.85, 0.7796, 0.7459], ["O", 0.4061, 0.0223, 0.4032], ["O", 0.0919, 0.2234, 0.8893], ["La", 0.4806, 0.271, 0.8218], ["Si", 0.3189, 0.0081, 0.8628], ["La", 0.0325, 0.0571, 0.7926], ["Si", 0.7179, 0.2287, 0.0503], ["O", 0.9008, 0.0314, 0.9266], ["N", 0.5598, 0.6651, 0.8961], ["O", 0.2707, 0.4226, 0.203], ["O", 0.986, 0.944, 0.287], ["N", 0.333, 0.8429, 0.3001], ["N", 0.5753, 0.9105, 0.3029], ["O", 0.117, 0.7471, 0.345], ["O", 0.8361, 0.8872, 0.094], ["N", 0.5892, 0.7868, 0.6945], ["La", 0.2563, 0.8028, 0.6888], ["La", 0.897, 0.34, 0.5305], ["La", 0.155, 0.3967, 0.7976], ["Si", 0.3323, 0.48, 0.3108], ["N", 0.4023, 0.8026, 0.5293], ["O", 0.6337, 0.1976, 0.945], ["O", 0.5656, 0.5518, 0.6729], ["O", 0.1996, 0.7351, 0.138], ["N", 0.5486, 0.7093, 0.2533], ["O", 0.2431, 0.0297, 0.7458], ["La", 0.6275, 0.9994, 0.7423], ["La", 0.8028, 0.0041, 0.2917], ["N", 0.5268, 0.5439, 0.0964], ["O", 0.4428, 0.858, 0.102], ["La", 0.9739, 0.765, 0.1787], ["Si", 0.834, 0.5109, 0.3057], ["Si", 0.2347, 0.7372, 0.2691], ["Si", 0.2126, 0.3279, 0.4836], ["O", 0.9741, 0.0713, 0.6036], ["O", 0.2237, 0.6335, 0.5844], ["O", 0.0655, 0.8526, 0.75], ["O", 0.5271, 0.1948, 0.6352]]}, "structure_after_r2scan": {"lattice_angstrom": [[11.559, 0.377, 0.191], [0.377, 11.762, 0.071], [0.191, 0.071, 12.011]], "sites_fractional": [["O", 0.8807, 0.5426, 0.4279], ["La", 0.4258, 0.6085, 0.5237], ["Si", 0.6563, 0.2505, 0.6321], ["Si", 0.5481, 0.8365, 0.5565], ["La", 0.8293, 0.3788, 0.8523], ["La", 0.2664, 0.1666, 0.274], ["O", 0.1091, 0.3896, 0.5545], ["O", 0.7862, 0.7854, 0.2983], ["O", 0.2961, 0.3089, 0.6605], ["N", 0.31, 0.4486, 0.4669], ["O", 0.409, 0.1606, 0.1552], ["O", 0.8241, 0.1735, 0.4153], ["Si", 0.5789, 0.5445, 0.9604], ["Si", 0.2011, 0.2002, 0.9884], ["N", 0.7626, 0.1452, 0.6371], ["Si", 0.837, 0.0895, 0.5254], ["La", 0.7563, 0.7394, 0.9365], ["Si", 0.6513, 0.7753, 0.3352], ["La", 0.4987, 0.0293, 0.0261], ["La", 0.3444, 0.7092, 0.9858], ["O", 0.2583, 0.2238, 0.4674], ["O", 0.8102, 0.4897, 0.6648], ["O", 0.8748, 0.3696, 0.2903], ["N", 0.677, 0.365, 0.5379], ["N", 0.6557, 0.3408, 0.7474], ["La", 0.0288, 0.9028, 0.4646], ["Si", 0.0504, 0.6065, 0.9163], ["N", 0.2917, 0.299, 0.9419], ["O", 0.3108, 0.8709, 0.8732], ["Si", 0.5331, 0.6825, 0.7526], ["N", 0.6254, 0.7405, 0.4698], ["O", 0.0472, 0.6499, 0.7793], ["Si", 0.9761, 0.7543, 0.7143], ["O", 0.6315, 0.2914, 0.1573], ["O", 0.9396, 0.5616, 0.2084], ["Si", 0.469, 0.8234, 0.2364], ["N", 0.5659, 0.9774, 0.5348], ["La", 0.781, 0.6757, 0.5741], ["Si", 0.7841, 0.9906, 0.991], ["N", 0.21, 0.9487, 0.5077], ["O", 0.7205, 0.5275, 0.9449], ["O", 0.9659, 0.7004, 0.9836], ["N", 0.4425, 0.0581, 0.822], ["Si", 0.3272, 0.895, 0.4389], ["La", 0.6648, 0.311, 0.3452], ["O", 0.7322, 0.0897, 0.0884], ["O", 0.1892, 0.6084, 0.9343], ["O", 0.8232, 0.9598, 0.4854], ["N", 0.0041, 0.4711, 0.9319], ["La", 0.9865, 0.369, 0.1059], ["Si", 0.5722, 0.562, 0.227], ["O", 0.3992, 0.6652, 0.7235], ["O", 0.8194, 0.2839, 0.0275], ["N", 0.6707, 0.9334, 0.932], ["O", 0.2583, 0.0659, 0.9737], ["O", 0.1463, 0.2188, 0.1171], ["Si", 0.6777, 0.4474, 0.6551], ["La", 0.4362, 0.3567, 0.0928], ["O", 0.2815, 0.5943, 0.3072], ["La", 0.109, 0.578, 0.4663], ["Si", 0.5393, 0.0129, 0.4003], ["O", 0.5946, 0.1264, 0.356], ["O", 0.711, 0.527, 0.2687], ["O", 0.9807, 0.72, 0.5799], ["La", 0.355, 0.0969, 0.5996], ["N", 0.494, 0.4741, 0.3125], ["O", 0.9727, 0.2908, 0.7253], ["O", 0.4969, 0.4489, 0.9133], ["O", 0.8404, 0.7597, 0.7534], ["O", 0.3928, 0.0203, 0.3971], ["O", 0.0873, 0.2122, 0.9082], ["La", 0.4605, 0.2847, 0.8138], ["Si", 0.3105, 0.0095, 0.8537], ["La", 0.0051, 0.087, 0.7659], ["Si", 0.6974, 0.2261, 0.0552], ["O", 0.8667, 0.0497, 0.8997], ["N", 0.5534, 0.6721, 0.8901], ["O", 0.2948, 0.3712, 0.2507], ["O", 0.9759, 0.9399, 0.2791], ["N", 0.3363, 0.8207, 0.3129], ["N", 0.5712, 0.9063, 0.3015], ["O", 0.1133, 0.7426, 0.3424], ["O", 0.8431, 0.8946, 0.0757], ["N", 0.5914, 0.796, 0.6879], ["La", 0.2455, 0.8108, 0.6845], ["La", 0.917, 0.3238, 0.5433], ["La", 0.1445, 0.3757, 0.8044], ["Si", 0.3495, 0.4636, 0.3307], ["N", 0.4046, 0.8211, 0.5372], ["O", 0.598, 0.2153, 0.9633], ["O", 0.5947, 0.5675, 0.6661], ["O", 0.2072, 0.7366, 0.1434], ["N", 0.56, 0.704, 0.2548], ["O", 0.2223, 0.0366, 0.7501], ["La", 0.6356, 0.9962, 0.7387], ["La", 0.7928, 0.9981, 0.2773], ["N", 0.5312, 0.5487, 0.0951], ["O", 0.4401, 0.8535, 0.1088], ["La", 0.9809, 0.7662, 0.1719], ["Si", 0.8509, 0.5084, 0.3003], ["Si", 0.2371, 0.7269, 0.2726], ["Si", 0.247, 0.3429, 0.5357], ["O", 0.9744, 0.0968, 0.5602], ["O", 0.2318, 0.6616, 0.5634], ["O", 0.0362, 0.8742, 0.7174], ["O", 0.5304, 0.1956, 0.638]]}, "run_times": ["r²SCAN and HSE06 on the channel's crystal in our DFT code (4 atoms): 11 s on 16 vCPUs (Intel Xeon).", "melt, quench and vibrations of the glass with PET-MAD, 6 runs (106 atoms): 1,313 to 2,566 s each on 4 vCPUs (AMD EPYC, Intel Xeon).", "r²SCAN relaxation of the glass in our DFT code, 6 runs (106 atoms): 269 to 445 s each on 16 vCPUs (AMD EPYC, Intel Xeon).", "levels of the glass in our DFT code, once with HSE06 and twice with dielectric-dependent PBE0, 6 runs (106 atoms): 243 to 500 s each on 16 vCPUs (AMD EPYC, Intel Xeon).", "melt and quench of the insulator on the channel with PET-MAD, 10 runs (287 atoms): 1,179 to 2,441 s each on 16 vCPUs (AMD EPYC).", "r²SCAN relaxation of the stack in our DFT code, 10 runs (377 atoms): 474 to 2,913 s each on 16 vCPUs (AMD EPYC, Intel Xeon)."]}